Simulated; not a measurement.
{"formula": "Ca2IrIn8", "space_group": "P4/mmm", "property": "plasma frequency and Fermi velocity", "method": {"name": "r²SCAN", "program": "The DFT code and BoltzTraP2 26.3.1", "known_error": "In our tests on 28 metals, its plasma frequencies missed the measured ones by 13% in the median and were mostly too high, most of all in the magnets Fe and FeSn, at 1.7 and 2.6 times the measured."}, "notes": ["BoltzTraP2 interpolated the bands from 528 irreducible k-points. The sums over the Fermi surface are at 300 K, without spin–orbit coupling. The plasma frequency is Drude's, unscreened. All electrons are taken to have one mean free path λ, which isn't calculated. Correlations that make electrons heavier are left out."], "structure": {"cell": {"a": 4.669, "c": 12.186}, "sites": [["Ca", "2g", 0, 0, 0.3062], ["Ir", "1a", 0, 0, 0], ["In", "2e", 0, 0.5, 0.5], ["In", "2h", 0.5, 0.5, 0.3056], ["In", "4i", 0, 0.5, 0.1218]], "relaxed_in": "r²SCAN", "starting_structure": "a calculated one from the Alexandria database"}, "values": {"plasma_frequency_eV": 4.68, "rms_fermi_velocity_1e5_m_per_s": 7.36, "resistivity_times_mean_free_path_1e-16_ohm_m2": 17.6, "lowest_plasma_frequency_eV": 3.78, "highest_plasma_frequency_eV": 5.07, "resistivity_times_mean_free_path_along_best_axis_1e-16_ohm_m2": 15.4, "resistivity_times_mean_free_path_along_worst_axis_1e-16_ohm_m2": 24.8}, "ground_state": {"method": "r²SCAN", "program": "dft", "energy_above_hull_meV_per_atom": 14, "magnetic_order": "none"}, "notes_on_the_results": {"notes": ["The plasma frequency is 5.07 eV in the ab plane and 3.78 along c, with a root mean square of 4.68. On their own k-mesh, these sums have 0.37 states per eV and atom at the Fermi level.", "The resistivity times λ is 15.4 × 10⁻¹⁶ Ω m² in the ab plane and 24.8 along c, with a harmonic mean of 17.6."]}, "run_times": {"this_property": ["r²SCAN single point with band energies (11 atoms, 196 k-points, bands at 40 k-points): 29 s on 4 vCPUs (AMD EPYC).", "r²SCAN single point with band energies, 6 runs (11 atoms, 196 k-points): from 8 s (bands at 216 k-points) to 26 s (bands at 528 k-points) on 16 vCPUs (AMD EPYC), summing to 1.8 min.", "BoltzTraP2, band interpolation and Boltzmann transport, 4 runs (11 atoms, 7 bands): from 6 s (40 irreducible k-points) to 6 s (528 irreducible k-points) on 4 vCPUs (AMD EPYC), summing to 24 s.", "Together these used 33 vCPU-minutes."]}}